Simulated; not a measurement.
{"fragment": "COH", "formula": "CHO", "face": "C49-TiSi₂(021)", "about": "Part of a network of reactions for the thermal atomic layer deposition of TiSi2 on itself. The slab was cut from the crystal at rev-vdW-DF2's lattice (a = 3.537, b = 13.585, c = 3.572 Å), and is 8.6 Å thick, with its lowest 56% of atoms held and Si outermost. In rev-vdW-DF2 it had the lowest surface energy, by only 0.1%, of 34 endings of 9 low-index faces that aren't polar, each in its smallest cell, at chemical potentials midway between those of the film's equilibria with its two neighbouring solids. In rev-vdW-DF2's tests of this slab with Cl, CO and an adatom, a finer k-mesh than the energies' moved an energy of adsorption by up to 0.010 eV (0.7%), a wider cell (where the site was the same) by 0.01 eV (0.8%), and more held layers by 0.04 eV (3.3%), where the percentages are of those energies' mean size. By rev-vdW-DF2's static energies this ending would take up more Si even at the film's Si-poor limit, so a lone fragment here binds to a face that would probably be partly covered. The solid TiSi2 of a cycle's reactions is the usual form, against which this one's static energy is -0.015 eV an atom in rev-vdW-DF2. The film is taken to be this form of the crystal, though it may grow in another, or be amorphous.", "method": "Plane-wave PAW DFT. rev-vdW-DF2 made the structures and vibrations, from starts that learned potentials proposed, and r²SCAN+rVV10, optB88-vdW and RPBE are single points on those structures. optB88-vdW is close kin to rev-vdW-DF2, so their agreement shows little, and RPBE has no dispersion, so it binds large fragments too weakly. A star marks what is adsorbed. Each fragment is alone in its cell on a clean face, where a film that grows is crowded and rough. Energies are electronic, with no zero-point energy unless they say so. The slab is Ti30Si60, with its lowest 50 atoms held, in a cell of 1.36 nm² by 25 Å, with a dipole correction. Its k-mesh is 2×2 shifted for structures and 3×3 for energies, which are extrapolated from a Gaussian smearing of 0.2 eV. Each energy had a search for lower electronic states. rev-vdW-DF2's also tested for a magnet, and the other methods have spin only where it found one. Free molecules and solids were relaxed in rev-vdW-DF2 too, in cells and meshes of their own, and each method has one cutoff for them and the slab. Atoms count as bonded within 1.22 times the sum of their covalent radii plus 0.1 Å, and hollows of different stacking aren't told apart. Wavenumbers are with the slab held still, so by the reduced mass the stretch of a bond to one of its atoms is too low, by up to about half where that atom is much the lighter.", "search": "The learned potential PET-MAD relaxed 40 starts, which were made by docking it at random sites. It then tried 16 changes to the lowest. Another learned potential relaxed 96 more starts. DFT relaxed 5 of the proposed structures.", "known_errors": ["Against 9 binding energies of H, O and small molecules on Ru, Rh and Ir, derived from measurements, the mean absolute error was 0.33 eV (29% of the mean size) in rev-vdW-DF2, 0.49 (43%) in r²SCAN+rVV10, 0.33 (29%) in optB88-vdW and 0.29 (25%) in RPBE. In rev-vdW-DF2, all of them were too strong. RPBE's error is mostly that of NH₃ and two alkanes, which it binds too weakly or not at all. In rev-vdW-DF2, 7 differences between them of over 0.2 eV (0.61 on average) were 25% off, and 100% had the right sign. So rev-vdW-DF2 missed our pass mark (0.2 eV and 25%, with differences under 50% off and 85% right in sign). Trends between faces are barely tested. No measured case had a halogen, a precursor or a large ligand, or was on Mo or a compound.", "A random 75 early fragments were searched again, about three times as hard and from another seed. In rev-vdW-DF2 that found a state over 0.1 eV lower (3% of a mean formation energy) in 6 of them, by at most 0.8 eV. The larger ones among them had had about 50 to 65 starts on PET-MAD, where later ones have 112."], "first_starts_that_became_something_else_on_PET-MAD": {"CO* + H*": 2}, "formation_energy_eV": {"reaction": "CH4(g) + H2O(g) → COH* + 2.5 H2(g)", "rev-vdW-DF2": 1.89, "r²SCAN+rVV10": 2.04, "optB88-vdW": 1.88, "RPBE": 2.47, "range": "0.59 eV, 29% of their mean size (0.16 eV without RPBE)", "signs": "agree"}, "in_rev-vdW-DF2": {"bonded": "C to 2 Si and 2 Ti", "bonds_to_the_slab_Å": {"C1–Si(s)": [1.86, 1.9], "C1–Ti(s)": [2.52, 2.53]}, "own_bonds_Å": {"C1–O2": 1.41, "O2–H3": 0.98}, "bader_charge_e": -1.66, "bader_charges_e": {"C1": -1.18, "O2": -1.02, "H3": 0.55}, "work_function_eV": {"clean": 4.95, "with_it": 4.86}, "d_band_centre_of_the_bonded_atoms_when_clean_eV": 1.01, "largest_move_of_a_slab_atom_Å": 0.13, "wavenumbers_cm-1": "47 222 251 301 327 664 947 1230 3574", "poses_and_their_eV_above_it_on_the_structures_mesh": [["C to 2 Si and 2 Ti", 0.0], ["C to 2 Si and 2 Ti", 0.06], ["C to 1 Si and 2 Ti; O to 1 Ti", 0.38], ["C to 1 Si and 2 Ti; O to 1 Ti", 0.56]], "structure_Å": "C1 0.00 0.00 0.49; O2 0.04 0.04 1.90; H3 0.65 0.75 2.19; Ti(s) 1.17 -1.37 -1.28; Ti(s) -1.53 0.97 -1.28; Si(s) 1.07 1.24 -0.40; Si(s) -1.21 -1.39 0.04"}, "run_times": ["a search for a fragment's poses with the learned potential PET-MAD (93 atoms): 241 s on 16 vCPUs (Intel Xeon).", "relaxations with a learned potential, and not DFT (93 atoms): 16 s on one shared H100.", "rev-vdW-DF2 relaxation of a slab, 6 runs (90 to 93 atoms): 52 to 149 s each on 16 vCPUs (AMD EPYC, Intel Xeon).", "rev-vdW-DF2 single point on a slab, with a search for lower electronic states, 3 runs (90 to 93 atoms): 31 to 283 s each on 16 vCPUs (AMD EPYC, Intel Xeon).", "r²SCAN+rVV10 single point on a slab, with a search for lower electronic states, 2 runs (90 to 93 atoms): 119 to 232 s each on 16 vCPUs (AMD EPYC, Intel Xeon).", "optB88-vdW single point on a slab, with a search for lower electronic states, 2 runs (90 to 93 atoms): 33 to 71 s each on 16 vCPUs (AMD EPYC).", "RPBE single point on a slab, with a search for lower electronic states, 2 runs (90 to 93 atoms): 39 to 44 s each on 16 vCPUs (AMD EPYC).", "rev-vdW-DF2 force constants of an adsorbate by finite differences in the DFT code (93 atoms): 661 s on 16 vCPUs (Intel Xeon)."]}